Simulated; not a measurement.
{"step": "Al(C2H5)(acac)* → Al(acac)* + C2H5*", "abbreviations": {"acac": "acetylacetonate, C5H7O2"}, "face": "Al₃Sc(111)", "about": "Part of a network of reactions for the thermal atomic layer deposition of Al3Sc on itself. The slab was cut from the crystal at rev-vdW-DF2's lattice (a = 4.094 Å), and is 7.3 Å thick, with its lowest 50% of atoms held and Al and Sc outermost. In rev-vdW-DF2 it had the lowest surface energy of 9 endings of 5 low-index faces that aren't polar, each in its smallest cell, at chemical potentials midway between those of the film's equilibria with its two neighbouring solids. In rev-vdW-DF2's tests of this slab with Cl, CO and an adatom, a finer k-mesh than the energies' moved an energy of adsorption by up to 0.03 eV (2.3%), a wider cell (where the site was the same) by 0.04 eV (2.8%), and more held layers by 0.11 eV (7.6%), where the percentages are of those energies' mean size.", "method": "Plane-wave PAW DFT in our DFT code. rev-vdW-DF2 made the structures and vibrations, from starts that learned potentials proposed, and r²SCAN+rVV10, optB88-vdW and RPBE are single points on those structures. optB88-vdW is close kin to rev-vdW-DF2, so their agreement shows little, and RPBE has no dispersion, so it binds large fragments too weakly. A star marks what is adsorbed. Each fragment is alone in its cell on a clean face, where a film that grows is crowded and rough. Energies are electronic, with no zero-point energy unless they say so. The slab is Al84Sc28, with its lowest 56 atoms held, in a cell of 2.03 nm² by 27.5 Å, with a dipole correction. Its k-mesh is 2×2 shifted for structures and 2×2 shifted for energies, which are extrapolated from a Gaussian smearing of 0.2 eV. Each energy had a search for lower electronic states. rev-vdW-DF2's also tested for a magnet, and the other methods have spin only where it found one. Wavenumbers are with the slab held still, so by the reduced mass the stretch of a bond to one of its atoms is too low, by up to about half where that atom is much the lighter. Reactants and products are each at their lowest found, and apart, from runs that aren't among those timed here. Atoms count as bonded within 1.22 times the sum of their covalent radii plus 0.1 Å, and hollows of different stacking aren't told apart.", "search": "The learned potential PET-MAD began 18 scans and 40 guesses with the bonds half made, and refined the lowest, which it also tried at 24 other places. Another learned potential climbed from 32 copies of the lowest tops. DFT tried 4 of the lowest paths, and a lower one may exist. Moves between sites and conformers are taken to be faster than the step. One calculator jumped between all these structures, which is the likely cause of any warning on its trajectory's energy.", "known_errors": ["Against 15 barriers of small molecules on Ru, Rh, Ir and NiAl, derived from measurements (three are those of functionals that match molecular beams, one of them RPBE), the mean absolute error was 0.41 eV (46% of the mean size) in rev-vdW-DF2, 0.50 (55%) in r²SCAN+rVV10, 0.35 (39%) in optB88-vdW and 0.16 (18%) in RPBE. On average rev-vdW-DF2 put the 7 from the gas 0.56 eV (77%) too low, the 5 splittings on the surface 0.29 eV (31%) too low and the 3 recombinations 0.28 eV (22%) too high. In rev-vdW-DF2, 29 differences between them of over 0.2 eV (0.87 on average) were 58% off, and 86% had the right sign. So rev-vdW-DF2 missed our pass mark (0.2 eV and 25%, with differences under 50% off and 85% right in sign). RPBE met it. Trends between faces are barely tested. No measured case had a halogen, a precursor or a large ligand, or was on Mo or a silicide.", "In all 26 whole reactions that were checked against tabulated enthalpies (of metal halides, carbonyls and RuO₄), all four methods put the way from the gaseous precursor to the film too far uphill, by a mean 1.6 to 1.9 eV a molecule (47% to 57% of the mean size). Their spread doesn't show this error, and how it's shared among the steps is unknown.", "A random 162 steps were searched again on PET-MAD alone, about three times as hard and from another seed. In rev-vdW-DF2 its top was over 0.1 eV lower (about 14% of a typical barrier) in 24, and that much higher in 11. Only 10 of the lower ones were converged saddles that lead to the products, and those were at most 0.5 eV lower.", "As a test of the program alone, VASP made r²SCAN+rVV10 single points on the same structures for 1099 steps of smaller fragments without spin. Its barriers differed from our DFT code's by a mean 0.004 eV (0.6% of their mean size), and by at most 0.03."], "outcome": "The top is a saddle that was converged on DFT's forces, with a negative curvature along its mode. DFT relaxations from its two sides gave the structures before and after it. Those could stop at 0.05 eV/Å, so either may be a shelf and no true minimum.", "top_above_the_reactants_eV": {"rev-vdW-DF2": 0.99, "r²SCAN+rVV10": 0.99, "optB88-vdW": 1.06, "RPBE": 0.55, "range": "0.51 eV, 57% of their mean size (0.07 eV without RPBE)"}, "reaction_energy_eV": {"rev-vdW-DF2": 0.4, "r²SCAN+rVV10": 0.36, "optB88-vdW": 0.51, "RPBE": -0.15, "range": "0.66 eV, 186% of their mean size (0.15 eV without RPBE)", "signs": "differ, but only by RPBE's"}, "rates": {"about": "By transition-state theory, at kT/h over the highest in free energy of the top and the two sides, with no tunnelling, diffusion or count of equivalent paths. Where two fragments meet, a constant is per site, and is to be multiplied by both coverages. The adsorbate's atoms vibrate harmonically on a rigid slab, with imaginary modes and those under 50 cm⁻¹ raised to that, which understates the entropy of what is loosely bound.", "°C": [200, 300, 400], "forward": {"rev-vdW-DF2_zero_point_change_to_the_top_eV": -0.02, "rev-vdW-DF2_prefactor_over_the_top_at_300_°C_per_s": "1.3e+13", "log10_rate_constant_per_s": {"rev-vdW-DF2": [2.8, 4.7, 5.9], "r²SCAN+rVV10": [2.8, 4.6, 5.9], "optB88-vdW": [2.0, 4.0, 5.4], "RPBE": [7.5, 8.5, 9.2], "range": [5.5, 4.5, 3.8], "range_without_RPBE": [0.8, 0.7, 0.5]}}, "backward": {"rev-vdW-DF2_zero_point_change_to_the_top_eV": -0.01, "rev-vdW-DF2_prefactor_over_the_top_at_300_°C_per_s": "3.9e+12", "log10_rate_constant_per_s": {"rev-vdW-DF2": [6.4, 7.5, 8.3], "r²SCAN+rVV10": [6.0, 7.1, 8.0], "optB88-vdW": [6.8, 7.9, 8.6], "RPBE": [5.3, 6.6, 7.5], "range": [1.5, 1.3, 1.1], "range_without_RPBE": [0.8, 0.8, 0.6]}}}, "in_rev-vdW-DF2": {"apart": {"Al(C2H5)(acac)*": "Al to 2 Al and 1 Sc; C to 1 Al and 1 Sc; O to 1 Al and 1 Sc; C to 1 Sc (×2); O to 1 Sc", "Al(acac)*": "Al to 2 Al and 1 Sc; O to 1 Sc", "C2H5*": "C to 1 Al and 1 Sc; C to 1 Sc"}, "along_the_path": {"before": {"eV_against_the_top_on_the_structures_mesh": -0.77, "parting_Al1–C2_Å": 1.98, "bonded": "Al to 2 Al and 1 Sc; O to 1 Sc"}, "top": {"eV_against_the_top_on_the_structures_mesh": 0.0, "parting_Al1–C2_Å": 2.42, "bonded": "Al to 2 Al and 1 Sc; C to 1 Al; H to 1 Sc; O to 1 Sc"}, "after": {"eV_against_the_top_on_the_structures_mesh": -0.08, "parting_Al1–C2_Å": 3.07, "bonded": "Al to 2 Al and 1 Sc; C to 1 Al and 1 Sc; H to 1 Sc; O to 1 Sc"}}, "at_the_top": {"bonds_to_the_slab_Å": {"Al1–Al(s)": [2.53, 2.67], "Al1–Sc(s)": [2.93], "C2–Al(s)": [2.27], "H4–Sc(s)": [2.23], "O22–Sc(s)": [2.33]}, "own_bonds_Å": {"Al1–C2": 2.42, "C2–C5": 1.54, "C9–C13": 1.49, "Al1–O14": 1.79, "C13–O14": 1.32, "C13–C15": 1.39, "C15–C17": 1.4, "C17–C18": 1.48, "Al1–O22": 1.86, "C17–O22": 1.32}, "bader_charge_e": -0.91, "bader_charges_e": {"Al1": 1.06, "C2": -0.7, "C5": 0.02, "C9": 0.03, "C13": 0.66, "O14": -1.32, "C15": -0.03, "C17": 0.63, "C18": 0.01, "O22": -1.36}, "work_function_eV": {"clean": 4.43, "with_it": 3.56}, "d_band_centre_of_the_bonded_atoms_when_clean_eV": 1.96, "largest_move_of_a_slab_atom_Å": 0.18, "wavenumbers_cm-1": "119i 37 56 59 95 101 115 130 133 135 155 167 194 217 235 237 274 307 339 381 421 496 508 530 609 615 681 795 858 921 939 942 955 990 999 1008 1009 1157 1164 1186 1280 1311 1343 1355 1361 1367 1384 1389 1415 1416 1423 1438 1457 1526 2715 2849 2850 2893 2918 2940 2978 2983 2990 3043 3053 3121", "structure_Å": "Al1 0.00 0.00 1.98; C2 2.40 -0.31 2.09; H3 2.07 0.61 2.62; H4 3.46 -0.01 1.91; C5 2.46 -1.49 3.08; H6 1.46 -1.84 3.39; H7 2.96 -2.35 2.63; H8 3.01 -1.21 4.00; C9 -0.42 0.68 6.01; H10 0.65 0.81 6.24; H11 -0.91 0.16 6.84; H12 -0.85 1.70 5.92; C13 -0.58 -0.04 4.72; O14 -0.01 0.56 3.69; C15 -1.27 -1.25 4.62; H16 -1.69 -1.66 5.54; C17 -1.50 -1.96 3.43; C18 -2.28 -3.21 3.39; H19 -3.19 -3.05 2.76; H20 -2.58 -3.54 4.39; H21 -1.71 -4.00 2.88; O22 -1.05 -1.51 2.27; Sc(s) -1.19 -1.75 -0.04; Al(s) -0.72 1.19 -0.13; Al(s) 1.61 -0.89 0.05; Sc(s) 4.24 0.15 -0.17"}}, "notes": ["Whatever has over nine atoms other than H is in a wider cell than the rest. Each energy is taken against its own cell's clean slab."], "run_times": ["a search for a fragment's poses with the learned potential PET-MAD (134 atoms): 1,206 s on 16 vCPUs (Intel Xeon).", "a search for a step's saddles with the learned potential PET-MAD (134 atoms): 3,370 s on 16 vCPUs (AMD EPYC).", "rev-vdW-DF2 search for a saddle and its ends in our DFT code, with the learned potential PET-MAD choosing the steps, 2 runs (134 atoms): 1,731 to 2,064 s each on 16 vCPUs (AMD EPYC, Intel Xeon).", "rev-vdW-DF2 relaxation of a slab in our DFT code (112 atoms): 53 s on 16 vCPUs (AMD EPYC).", "rev-vdW-DF2 single point on a slab in our DFT code, with a search for lower electronic states, 3 runs (112 to 134 atoms): 47 to 405 s each on 16 vCPUs (AMD EPYC).", "r²SCAN+rVV10 single point on a slab in our DFT code, with a search for lower electronic states, 2 runs (112 to 134 atoms): 153 to 231 s each on 16 vCPUs (AMD EPYC, Intel Xeon).", "optB88-vdW single point on a slab in our DFT code, with a search for lower electronic states, 2 runs (112 to 134 atoms): 37 to 80 s each on 16 vCPUs (AMD EPYC, Intel Xeon).", "RPBE single point on a slab in our DFT code, with a search for lower electronic states, 2 runs (112 to 134 atoms): 37 to 105 s each on 16 vCPUs (AMD EPYC, Intel Xeon).", "searches for saddles and their ends with a learned potential, and not DFT (134 atoms): 21 s on one shared H100.", "rev-vdW-DF2 force constants of an adsorbate by finite differences in our DFT code, 4 runs (134 atoms): 642 to 1,976 s each on 16 vCPUs (AMD EPYC, Intel Xeon)."]}